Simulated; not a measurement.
{"formula": "PbBiO2F", "space_group": "P3m1", "property": "band gap", "method": {"name": "HSE06, without phonons or spin–orbit coupling, but for the values that name the coupling", "program": "dft", "known_error": "In our tests on ten halides of Tl or Pb, HSE06 without spin–orbit coupling missed the measured gap by 0.3 eV on average, either way."}, "notes": ["The change that spin–orbit coupling makes to the gap is from HSE06 made self-consistent with it.", "In our tests on five halides of Tl or Pb, HSE06's gap with the coupling was 0.4 to 1.0 eV narrower than the measured one."], "structure": {"cell": {"a": 3.955, "c": 6.118}, "sites": [["Pb", "1a", 0, 0, 0], ["Bi", "1b", "1/3", "2/3", 0.4772], ["O", "1a", 0, 0, 0.3899], ["O", "1b", "1/3", "2/3", 0.1262], ["F", "1c", "2/3", "1/3", 0.6965]], "relaxed_in": "r²SCAN+rVV10", "starting_structure": "a calculated one from the Materials Project"}, "values": {"band_gap_eV": 3.13, "gap_type": "indirect", "valence_top_at": "Γ", "conduction_bottom_at": "L", "least_direct_gap_eV": 3.53, "least_direct_gap_at": "L", "band_gap_with_spin_orbit_eV": 2.96, "least_direct_gap_with_spin_orbit_eV": 3.35}, "ground_state": {"method": "r²SCAN+rVV10", "program": "dft", "energy_above_hull_meV_per_atom": 29, "band_gap_eV": 2.51, "band_gap_with_spin_orbit_eV": 2.34, "magnetic_order": "none"}, "notes_on_the_results": {"notes": ["The remaining notes are on the crystal's structure and ground state.", "The crystal's relaxation began in space group Cm with 5 atoms in the primitive cell, and ended within 0.03 Å of the higher symmetry of space group P3m1."]}, "run_times": {"this_property": ["HSE06 single point with band energies, 2 runs (5 atoms): 20 s (50 k-points, bands at 2 k-points) and 51 s (147 k-points, bands at 4 k-points) on 16 vCPUs (AMD EPYC).", "HSE06+SOC single point with band energies (5 atoms, 50 k-points, bands at 2 k-points): 37 s on 16 vCPUs (AMD EPYC).", "Together these used 29 vCPU-minutes."]}}